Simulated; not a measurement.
{"conductor": "CoAl (CsCl type)", "space_group": "Pm-3m (221)", "shape": "a free-standing (111) film with both faces ending in Al", "atoms_in_the_bare_cut's_repeat": "Al3Co2", "nominal_thickness_nm_at_PBEsol's_lattice": 0.41, "series": ["The (111) films of CoAl (CsCl type) with both faces ending in Al"], "about": "The ballistic conductance counts the channels that are open along the current, with the atoms at rest. It's the most that this perfect periodic structure could pass, with ideal contacts, and isn't a resistivity: a real line conducts far less once it's longer than a mean free path, and roughness can scatter its surface's states most.", "method": "Plane-wave PAW DFT in VASP, in PBEsol, r²SCAN and RPBE, at 450 eV, with the datasets Al and Co, about 15 Å of vacuum and no dipole correction. The structure is PBEsol's, and in r²SCAN and RPBE it's scaled evenly to that method's own bulk volume, without being relaxed again. The self-consistent run, which gives the work function, has a Gaussian smearing of 0.06 eV, and k-points that span 60 Å or more. In its fixed potential we took the bands and their slopes at 709 k-points in PBEsol, on a mesh that is 3 times as fine near the Fermi level. Our own script then continued each level linearly across its cell of that mesh, found the chemical potential at 300 K, and averaged the number of open channels over the electrons' energies. The bulk's values are calculated likewise, along the same direction. The nominal thickness is that of a layer that holds the conductor's atoms at the bulk's mean volume for an atom. The excess energy is at 0 K, over as much of the bulk crystal as its atoms make, with the rest as Al metal. That is a lower bound, as the conductor may form a richer compound before it can stand beside that element. 1 fΩ m² is 10⁻¹⁵ Ω m², and one quantum is 77.5 µS.", "structure_found_by": "It's a flat cut through the crystal. It keeps PBEsol's bulk lattice along its plane, in the shortest repeat. PBEsol relaxed all its atoms, both as cut and from a shaken start with no symmetry. The shaken one ended no lower, to within 4 meV, so PBEsol then relaxed the other. Longer repeats and other packings weren't searched, so it needn't be the lowest form, and a real film might reconstruct or break up. PBEsol's relaxation has 0.1 eV of smearing, and k-points that span 40 Å or more. With those it also tried a start with parallel moments and one with mixed signs. No moment of 0.1 μB stayed that lowers the cell by 3 meV, so the final runs start with no spin.", "tests": "Our sums gave free electrons' exact conductance within 1% in one, two and three dimensions, but they can miscount at a node or a small gap, usually upwards, unless the mesh there is very fine. Several metals' bulk conductances are within about 1% of those that a second code, our DFT code, gave by another method, and CoSi's and CuAl2's within 3%. A finer mesh moved most tested bulks' by at most about 1%. In seven films, of Cu, Ru, Mo, NiAl, MoP, CoSi and NbAs, a cutoff of 600 eV, 5 Å more vacuum, denser k-points or a finer mesh for the bands moved r²SCAN's conductance by at most 1.1%, its excess energy by 0.4% and its work function by 0.03 eV (0.7%). ", "lab_check": "The conductance hasn't been checked against measurements. The work functions missed our check, on 24 clean faces of ten elements, in films of 1.5 nm or more, against Derry, Kern and Worth's recommended values (as arXiv:1902.07811 quotes them). On average r²SCAN's were 0.28 eV (5.9%) off, PBEsol's 0.20 eV (4.2%) and RPBE's 0.41 eV (8.7%), mostly too low, where our mark was 5%. Their changes between faces were 38 to 43% off, against a mark of 35%, though about 89% had the right sign.", "results": {"PBEsol": {"ballistic_conductance_along": {"[10-1]": {"in_quanta_of_2e2_over_h_per_nm_of_width": 4.99, "per_area_of_the_cross_section_per_fOhm_m2": 0.95, "the_bulk's_per_fOhm_m2": 0.436, "over_the_bulk's": 2.18, "quanta_with_the_chemical_potential_shifted_by_eV": {"-0.2": 5.02, "-0.1": 5.62, "+0.1": 3.23, "+0.2": 3.66}, "conductivity_over_the_bulk's_if_all_states_had_one_lifetime": 1.07}, "[1-21]": {"in_quanta_of_2e2_over_h_per_nm_of_width": 5.07, "per_area_of_the_cross_section_per_fOhm_m2": 0.965, "the_bulk's_per_fOhm_m2": 0.447, "over_the_bulk's": 2.16, "quanta_with_the_chemical_potential_shifted_by_eV": {"-0.2": 5.13, "-0.1": 5.7, "+0.1": 3.28, "+0.2": 3.72}, "conductivity_over_the_bulk's_if_all_states_had_one_lifetime": 1.07}}, "density_of_states_at_the_chemical_potential_per_eV_and_atom_of_the_conductor": 1.89, "the_bulk's_density_of_states": 0.343, "work_function_eV": 4.61, "excess_energy_eV_per_atom": 0.721, "excess_energy_per_nominal_surface_J_m2": 2.09}, "r²SCAN": {"lengths_scaled_by": 0.9994, "ballistic_conductance_along": {"[10-1]": {"in_quanta_of_2e2_over_h_per_nm_of_width": 4.82, "per_area_of_the_cross_section_per_fOhm_m2": 0.918, "the_bulk's_per_fOhm_m2": 0.379, "over_the_bulk's": 2.42, "quanta_with_the_chemical_potential_shifted_by_eV": {"-0.2": 5.46, "-0.1": 5.85, "+0.1": 3.13, "+0.2": 3.45}, "conductivity_over_the_bulk's_if_all_states_had_one_lifetime": 1.24}, "[1-21]": {"in_quanta_of_2e2_over_h_per_nm_of_width": 4.9, "per_area_of_the_cross_section_per_fOhm_m2": 0.932, "the_bulk's_per_fOhm_m2": 0.387, "over_the_bulk's": 2.41, "quanta_with_the_chemical_potential_shifted_by_eV": {"-0.2": 5.55, "-0.1": 5.91, "+0.1": 3.15, "+0.2": 3.49}, "conductivity_over_the_bulk's_if_all_states_had_one_lifetime": 1.24}}, "density_of_states_at_the_chemical_potential_per_eV_and_atom_of_the_conductor": 1.67, "the_bulk's_density_of_states": 0.299, "work_function_eV": 4.68, "excess_energy_eV_per_atom": 0.748, "excess_energy_per_nominal_surface_J_m2": 2.17}, "RPBE": {"lengths_scaled_by": 1.0172, "ballistic_conductance_along": {"[10-1]": {"in_quanta_of_2e2_over_h_per_nm_of_width": 4.61, "per_area_of_the_cross_section_per_fOhm_m2": 0.862, "the_bulk's_per_fOhm_m2": 0.419, "over_the_bulk's": 2.06, "quanta_with_the_chemical_potential_shifted_by_eV": {"-0.2": 5.01, "-0.1": 5.51, "+0.1": 3.13, "+0.2": 3.58}, "conductivity_over_the_bulk's_if_all_states_had_one_lifetime": 1.01}, "[1-21]": {"in_quanta_of_2e2_over_h_per_nm_of_width": 4.69, "per_area_of_the_cross_section_per_fOhm_m2": 0.876, "the_bulk's_per_fOhm_m2": 0.429, "over_the_bulk's": 2.04, "quanta_with_the_chemical_potential_shifted_by_eV": {"-0.2": 5.12, "-0.1": 5.59, "+0.1": 3.17, "+0.2": 3.63}, "conductivity_over_the_bulk's_if_all_states_had_one_lifetime": 1.01}}, "density_of_states_at_the_chemical_potential_per_eV_and_atom_of_the_conductor": 1.82, "the_bulk's_density_of_states": 0.374, "work_function_eV": 4.48, "excess_energy_eV_per_atom": 0.626, "excess_energy_per_nominal_surface_J_m2": 1.75}}, "agreement_on_the_conductance_per_area": {"[10-1]": {"range_across_methods_as_percent_of_their_mean": 10, "it_is": "above the bulk's in every method"}, "[1-21]": {"range_across_methods_as_percent_of_their_mean": 10, "it_is": "above the bulk's in every method"}}, "inside_the_film": {"about": "In PBEsol. The shares of the conductance along [10-1] weigh each state by its projections on the atoms' spheres, which favour d orbitals.", "layers": 5, "spacings_of_the_top_layers_in_the_bulk_and_here_A": [[0.815, 0.87], [0.815, 0.75], [0.815, 0.75]], "percent_of_the_conductance_by_layer_from_the_top": [["Al", 6.6], ["Co", 41.7], ["Al", 3.3], ["Co", 41.7], ["Al", 6.6]]}, "structure_in_PBEsol": {"repeat_A": [[3.9926, 0.0, 0.0], [1.9963, 3.4577, 0.0]], "currents'_directions": {"[10-1]": [1.0, 0.0, 0.0], "[1-21]": [0.0, -1.0, 0.0]}, "atoms_A": [["Al", 3.993, 2.305, 7.53], ["Co", 0.0, 0.0, 8.4], ["Al", 1.996, 1.153, 9.15], ["Co", 3.993, 2.305, 9.9], ["Al", 0.0, 0.0, 10.77]]}, "run_times": ["PBEsol relaxation of a bulk crystal, in VASP, 3 runs (1 to 2 atoms): 5 to 7 s each on 16 vCPUs (AMD EPYC).", "PBEsol bands of a bulk crystal, in VASP (2 atoms): 82 s on 16 vCPUs (AMD EPYC).", "r²SCAN relaxation of a bulk crystal, in VASP, 4 runs (1 to 2 atoms): 12 to 30 s each on 16 vCPUs (AMD EPYC).", "r²SCAN bands of a bulk crystal, in VASP (2 atoms): 194 s on 16 vCPUs (AMD EPYC).", "RPBE relaxation of a bulk crystal, in VASP, 4 runs (1 to 2 atoms): 6 to 12 s each on 16 vCPUs (AMD EPYC).", "RPBE bands of a bulk crystal, in VASP (2 atoms): 70 s on 16 vCPUs (AMD EPYC).", "PBEsol relaxation of a film, in VASP, 3 runs (5 atoms): 28 to 101 s each on 16 vCPUs (AMD EPYC).", "PBEsol single point of a film, in VASP, 2 runs (5 atoms): 73 to 121 s each on 16 vCPUs (Intel Xeon).", "PBEsol bands of a film, in VASP (5 atoms): 297 s on 16 vCPUs (Intel Xeon).", "PBEsol single point of a bulk crystal, in VASP, 2 runs (1 to 2 atoms): 5 to 23 s each on 16 vCPUs (AMD EPYC).", "r²SCAN bands of a film, in VASP (5 atoms): 643 s on 16 vCPUs (AMD EPYC).", "r²SCAN single point of a bulk crystal, in VASP, 2 runs (1 to 2 atoms): 20 to 175 s each on 16 vCPUs (AMD EPYC, Intel Xeon).", "RPBE bands of a film, in VASP (5 atoms): 437 s on 16 vCPUs (AMD EPYC).", "RPBE single point of a bulk crystal, in VASP, 2 runs (1 to 2 atoms): 16 to 37 s each on 16 vCPUs (AMD EPYC, Intel Xeon)."]}